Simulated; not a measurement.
{"formula": "Fe2Mo3O8", "space_group": "Cmc2_1", "property": "the band gap in the modified Becke–Johnson potential, a semilocal stand-in for a hybrid", "method": {"name": "the mBJ potential, starting from the crystal as relaxed in r²SCAN+U (U = 2.5 eV on Fe and 2.7 eV on Mo)", "program": "VASP 6.6.1", "run_in": "mBJ", "in_general": "Tran and Blaha's potential (2009) is made for gaps. It is self-consistent on the ground state's structure and magnetic order, without spin–orbit coupling. In our tests against measured gaps, it erred by 0.2 eV without bias for 29 common s–p semiconductors, where r²SCAN was 0.55 too low. mBJ averaged 0.7 too low for wide-gap insulators, 0.4 for empty d shells and 1.3 for copper(I). Open d shells can be far off. VASP gives the potential and its levels, and our own scripts find the band edges.", "caveats": ["The authors of mBJ fitted its two parameters to the measured band gaps of 23 solids, and this crystal may have been among them."]}, "values": {"band_gap_in_mBJ_in_eV": 1.16, "excess_of_the_least_direct_gap_over_the_band_gap_in_mBJ_in_eV": 0.02}, "structure": {"cell": {"a": 5.778, "b": 10.014, "c": 10.13}, "sites": [["Fe", "4a", 0, 0.1684, 0], ["Fe", "4a", 0, 0.1685, 0.4403], ["Mo", "4a", 0, 0.3548, 0.7371], ["Mo", "8b", 0.2182, 0.4275, 0.2373], ["O", "4a", 0, 0.0152, 0.8528], ["O", "4a", 0, 0.1654, 0.6345], ["O", "4a", 0, 0.3333, 0.1218], ["O", "4a", 0, 0.4996, 0.3775], ["O", "8b", 0.2342, 0.2449, 0.8471], ["O", "8b", 0.2496, 0.0826, 0.1229]], "relaxed_in": "r²SCAN+U (U = 2.5 eV on Fe and 2.7 eV on Mo)", "starting_structure": "a measured one from the Crystallography Open Database"}, "notes_on_the_results": {"notes": ["Band gap in mBJ, by VASP, on the structure and in the magnetic order that r²SCAN+U gave: 1.16 eV, indirect, from a point near k = (0.28, 0.03, 0.03) to the zone-boundary point k = (0, 1, 0). The least direct gap is 1.18 eV, at the zone-boundary point k = (0, 1, 0). It has no U, but was started by a run in r²SCAN with one, in the ground state's filling of the d orbitals, and kept that filling. Here k is in the reciprocal axes of the conventional cell.", "The potential's strength c, which follows from the cell's mean of |∇ρ|/ρ, is 1.42. Becke and Johnson's own potential has c = 1.", "Band gap in r²SCAN+U itself, by our DFT code in the ground state: 1.56 eV, indirect, from a point near k = (0.27, 0, 0) to Γ.", "Moments within atomic spheres in mBJ: Fe 3.37 to 3.49 μB (r²SCAN+U has 3.31 to 3.45)."]}, "run_times": {"this_calculation": ["VASP, mBJ ground state and band-edge search, including its r²SCAN+U start (26 atoms, 32 k-points, spin-polarised): 83 min on 16 vCPUs (AMD EPYC)."]}}